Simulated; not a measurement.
{"formula": "Sc2HfSb3", "space_group": "I4/mmm", "property": "plasma frequency and Fermi velocity", "method": {"name": "r²SCAN+rVV10", "program": "The DFT code and BoltzTraP2 26.3.1", "known_error": "In our tests on 28 metals, its plasma frequencies missed the measured ones by 13% in the median and were mostly too high, most of all in the magnets Fe and FeSn, at 1.7 and 2.6 times the measured."}, "notes": ["BoltzTraP2 interpolated the bands from 157 irreducible k-points. The sums over the Fermi surface are at 300 K, without spin–orbit coupling. The plasma frequency is Drude's, unscreened. All electrons are taken to have one mean free path λ, which isn't calculated. Correlations that make electrons heavier are left out."], "values": {"plasma_frequency_eV": 3.98, "rms_fermi_velocity_1e5_m_per_s": 6.83, "resistivity_times_mean_free_path_1e-16_ohm_m2": 21.8, "lowest_plasma_frequency_eV": 3.89, "highest_plasma_frequency_eV": 4.15, "resistivity_times_mean_free_path_along_best_axis_1e-16_ohm_m2": 21.8, "resistivity_times_mean_free_path_along_worst_axis_1e-16_ohm_m2": 21.9}, "structure": {"cell": {"a": 4.118, "c": 17.449}, "sites": [["Sc", "4e", 0, 0, 0.3324], ["Hf", "2a", 0, 0, 0], ["Sb", "2b", 0, 0, 0.5], ["Sb", "4e", 0, 0, 0.1654]], "relaxed_in": "r²SCAN+rVV10", "starting_structure": "a calculated one from the Alexandria database"}, "ground_state": {"method": "r²SCAN+rVV10", "program": "dft", "energy_above_hull_meV_per_atom": 48, "magnetic_order": "none"}, "notes_on_the_results": {"notes": ["The plasma frequency is 3.89 eV in the ab plane and 4.15 along c, with a root mean square of 3.98. On their own k-mesh, these sums have 0.32 states per eV and atom at the Fermi level.", "The resistivity times λ is 21.8 × 10⁻¹⁶ Ω m² in the ab plane and 21.9 along c, with a harmonic mean of 21.8."]}, "run_times": {"this_property": ["r²SCAN+rVV10 single point with band energies (6 atoms, 400 k-points, bands at 60 k-points): 16 s on 4 vCPUs (AMD EPYC).", "r²SCAN+rVV10 single point with band energies, 2 runs (6 atoms, 400 k-points): 9 s (bands at 157 k-points) and 11 s (bands at 320 k-points) on 16 vCPUs (AMD EPYC).", "BoltzTraP2, band interpolation and Boltzmann transport, 2 runs (6 atoms): 6 s (6 bands, 60 irreducible k-points) and 9 s (7 bands, 157 irreducible k-points) on 4 vCPUs (AMD EPYC).", "Together these used 7.4 vCPU-minutes."]}}